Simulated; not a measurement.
{"formula": "HfZr2Zn6", "space_group": "P6/mmm", "property": "optical response and colour of a metal", "method": {"name": "r²SCAN", "program": "dft", "known_error": "In our tests on 21 metals, its reflectance near 633 nm missed the measured one by 4 percentage points in the median, but by 19 to 28 in copper, TiN and AuAl₂, and in an earlier test by 38 in VN."}, "notes": ["The spectrum is that of independent particles, without local fields or spin–orbit coupling. The free electrons' damping isn't calculated, but taken as 0.1 eV. The transitions between bands are smeared by 0.1 eV, and their lifetimes, which would smooth peaks and dips, are left out.", "A reflectance is a flat surface's at normal incidence, and the colour is that of its mirror reflection in daylight. They and ε are means over polarisations. The film is free-standing and has that mean ε, and the sunlight is AM1.5G. The sphere is far smaller than the wavelength, and a value for a range is a mean over photon energy.", "The lowest plasmon is taken as the first energy at which ε₁ rises through zero with an ε₂ under 2, or under 5 if that zero is sharp. The strongest peak of energy loss can lie far higher. Over 8 eV ε₁ often grazes zero, so the plasmon can be many eV wide, and another zero could have counted. Its energy hasn't been tested against measurement."], "values": {"unscreened_plasma_energy_of_free_electrons_eV": 4.44, "least_unscreened_plasma_energy_over_polarisations_eV": 4.25, "polarisation_of_plasmon_and_onset": "along c", "lowest_plasmon_eV": 15.49, "interband_onset_eV": null, "reflectance_percent": {"450 nm": 43, "550 nm": 46, "633 nm": 49, "650 nm": 50}, "permittivity_at_633_nm": {"ε1": -0.42, "ε2": 15}, "interband_ε2": {"0.5 eV": 16, "0.75 eV": 16, "1 eV": 22, "1.25 eV": 21, "1.5 eV": 21, "2 eV": 14, "3 eV": 10, "5 eV": 13}, "plasmonic_quality_−ε1/ε2_at_633_nm": 0.03, "colour_CIELAB": {"L*": 74, "a*": 1, "b*": 4, "C*": 4}, "sunlight_absorbed_by_an_opaque_piece_percent": 48, "daylight_through_a_10_nm_film_percent": 33, "width_of_hyperbolic_range_eV": 0.0, "absorption_of_a_small_sphere_in_water_um2_per_um3": {"400 to 700 nm": 18, "700 to 1350 nm": 6.7}, "mean_interband_ε2_from_800_to_2500_nm": 19}, "structure": {"cell": {"a": 7.401, "c": 3.195}, "sites": [["Hf", "1a", 0, 0, 0], ["Zr", "2c", "1/3", "2/3", 0], ["Zn", "6k", 0.3325, 0, 0.5]], "relaxed_in": "r²SCAN", "starting_structure": "a calculated one from the Alexandria database"}, "ground_state": {"method": "r²SCAN", "program": "dft", "energy_above_hull_meV_per_atom": 19, "magnetic_order": "none"}, "notes_on_the_results": {"notes": ["The free electrons' plasma energy is 4.44 eV (4.3 across c and 4.8 along c). The plasmon is given for light polarised along c, where the crystal conducts best. That polarisation's ε₁ first rises through zero at 1.06 eV, but with an ε₂ of 24 that is too damped to count as a plasmon. The lowest zero that is sharp, or has little loss, is the plasmon at 15.49 eV.", "Up to 8 eV, the mean ε₂ of the transitions between bands has local peaks of 22 at 1.0 eV, 15 at 4.6 eV and 11 at 6.2 eV. For light polarised along c, the ε₂ of the transitions between bands is already over 1 at 0.3 eV, the lowest energy that is looked at, so no onset is given. A clear window, in which it stays under 1 just above the plasmon, is looked for only where the plasmon lies under 5 eV.", "At 633 nm, by axis, ε is 3.7 + 13i across c and −8.7 + 19i along c. Depending on the polarisation, it reflects 42% across c and 63% along c, a contrast of 21 points.", "The absorption of a small sphere of it in water has no strong, clear peak between 0.5 and 5 eV, but rises to 42 μm² per μm³ by 5 eV. The sphere's plasmon needs ε₁ near −3.5 and a small ε₂.", "From 1.54 eV to 3.11 eV, ε₁ is negative for one polarisation and positive for another, and that is the widest of several such stretches. But to count as hyperbolic it has to be larger in size than ε₂ in both, and no such range is 0.05 eV wide. Within that stretch it comes nearest at 2.16 eV, where ε is 5.1 + 13i across c and −5.9 + 13i along c."]}, "run_times": {"this_property": ["r²SCAN single point with independent-particle optics (9 atoms, 504 k-points, 125 bands, k·p interpolation between the k-points): 94 s on 4 vCPUs (AMD EPYC)."]}}